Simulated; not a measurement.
{"series": "Guests in place of Si at 0.0 and 5.1 Å in Ti₅Si₃(0001)", "what_changes": "the guest", "about": "These values are gathered from the members' own records, and the series may have further members that aren't given here. A pair of members is compared in the methods that have both. The methods disagree on it if two put it in opposite orders, each by more than any stated margin, and it's otherwise too close to tell if one is within that margin. Signs are counted likewise. A percentage is null where the mean size is within the margin. Agreement between methods doesn't show that they're right.", "quantities": [{"quantity": "the formation energy at the inner site, in eV", "methods_and_checks": ["Plane-wave PAW DFT in VASP 6.6.1, with its usual datasets at 450 eV. rev-vdW-DF2 made the structures, from the proposals of the learned potential PET-MAD. RPBE, BEEF-vdW and r²SCAN+rVV10 are single points on those, with all lengths scaled to each one's own lattice. The face is an ideal one, in a small cell with no other defect, and energies are electronic unless they say otherwise. The outer site is that element's outermost, and the inner one the deepest that was calculated on the same sublattice, each with its depth under the face's outermost atoms. B, C, N, O, P, S, the halogens, Ga, As, In and Sb are counted from their hydrides less H2, H from H2, Mn from its free atom, and the rest from their solids. Our check against measurements, mostly quoted ones, had only lone atoms in pure metals, with no halogen and only two on a lattice site. It added the interstitials' zero-point energies. For the deepest H's energy against the enthalpy of solution in the bulk, in 14 cases (H), rev-vdW-DF2 was off by a mean 0.11 eV (24% of their mean size), and by 21% in the changes between them, which met our mark. The first figure is 42% in RPBE, 52% in BEEF-vdW and 23% in r²SCAN+rVV10. For the face's state against the deepest, beside the enthalpy of segregation, in 15 cases (C, S, Si and H), rev-vdW-DF2 was off by a mean 0.29 eV (23% of their mean size), and by 56% in the changes between them, which missed our mark. The first figure is 25% in RPBE, 25% in BEEF-vdW and 30% in r²SCAN+rVV10. Those on a lattice site were off by 0.70 eV (50%) and 0.75 eV (79%), against measurements that we had marked beforehand as weak."], "members": [{"member": "H", "note": "At 0.0 Å the guest lies 1.0 Å off the site, at the side of the vacancy, whose own cost these energies include. At 5.1 Å the guest lies 1.2 Å off the site, at the side of the vacancy, whose own cost these energies include. The state at 0.0 Å wasn't fully relaxed, and has a force of 0.07 eV/Å. The state at 0.0 Å isn't the lowest that was found. A structure with the guest over 2.4 Å from the site lies 0.52 eV lower, in rev-vdW-DF2 on the structures' mesh, and such structures weren't sought for themselves.", "rev-vdW-DF2": 2.96, "RPBE": 3.0, "BEEF-vdW": 3.11, "r²SCAN+rVV10": 3.12}, {"member": "B", "rev-vdW-DF2": 0.1, "RPBE": 0.4}, {"member": "C", "rev-vdW-DF2": 2.83, "RPBE": 3.43, "BEEF-vdW": 3.09, "r²SCAN+rVV10": 3.19}, {"member": "N", "rev-vdW-DF2": 1.64, "RPBE": 2.34, "BEEF-vdW": 1.96, "r²SCAN+rVV10": 1.97}, {"member": "O", "note": "At 5.1 Å the guest lies 1.0 Å off the site, beside or over the vacancy, rather than in it. The state at 0.0 Å isn't the lowest that was found. A structure with the guest over 2.4 Å from the site lies 0.44 eV lower, in rev-vdW-DF2 on the structures' mesh, and such structures weren't sought for themselves.", "rev-vdW-DF2": 1.23, "RPBE": 1.78, "BEEF-vdW": 1.47, "r²SCAN+rVV10": 1.41}, {"member": "F", "note": "At 0.0 Å the guest lies 1.3 Å off the site, beside or over the vacancy, rather than in it. At 5.1 Å the guest lies 0.9 Å off the site, beside or over the vacancy, rather than in it. The state at 0.0 Å isn't the lowest that was found. A structure with the guest over 2.4 Å from the site lies 1.03 eV lower, in rev-vdW-DF2 on the structures' mesh, and such structures weren't sought for themselves. The state at 5.1 Å may be a magnet, as its test with spin gave no usable energy.", "rev-vdW-DF2": 2.25, "RPBE": 2.63, "BEEF-vdW": 2.38, "r²SCAN+rVV10": 2.3}, {"member": "Mg", "note": "At 0.0 Å the guest lies 1.1 Å off the site, beside or over the vacancy, rather than in it. The state at 0.0 Å wasn't fully relaxed, and has a force of 0.09 eV/Å. The state at 2.6 Å may be a magnet, as its test with spin gave no usable energy. The state at 5.1 Å may be a magnet, as its test with spin gave no usable energy.", "rev-vdW-DF2": 3.43, "RPBE": 3.33, "BEEF-vdW": 3.41, "r²SCAN+rVV10": 3.55}, {"member": "Al", "rev-vdW-DF2": 1.36, "RPBE": 1.27, "BEEF-vdW": 1.32, "r²SCAN+rVV10": 1.36}, {"member": "P", "rev-vdW-DF2": -1.35, "RPBE": -0.76, "BEEF-vdW": -1.12, "r²SCAN+rVV10": -1.23}, {"member": "S", "note": "The state at 5.1 Å wasn't fully relaxed, and has a force of 0.09 eV/Å.", "rev-vdW-DF2": -0.9, "RPBE": -0.08, "BEEF-vdW": -0.5}, {"member": "Cl", "note": "The state at 0.0 Å isn't the lowest that was found. A structure with the guest over 2.4 Å from the site lies 0.35 eV lower, in rev-vdW-DF2 on the structures' mesh, and such structures weren't sought for themselves.", "rev-vdW-DF2": 1.99, "RPBE": 2.86, "BEEF-vdW": 2.44, "r²SCAN+rVV10": 2.24}, {"member": "Ti", "rev-vdW-DF2": 3.0, "RPBE": 3.0, "BEEF-vdW": 3.03, "r²SCAN+rVV10": 3.23}, {"member": "Ni", "rev-vdW-DF2": 1.59, "RPBE": 1.55, "BEEF-vdW": 1.62, "r²SCAN+rVV10": 1.76}, {"member": "Cu", "rev-vdW-DF2": 2.12, "RPBE": 2.06, "BEEF-vdW": 2.17, "r²SCAN+rVV10": 2.21}, {"member": "Zn", "rev-vdW-DF2": 1.79, "RPBE": 1.78, "BEEF-vdW": 1.87, "r²SCAN+rVV10": 1.81}, {"member": "Ga"}, {"member": "Ge", "note": "The state at 5.1 Å may be a magnet, as its test with spin gave no usable energy."}, {"member": "As", "rev-vdW-DF2": -1.27, "RPBE": -0.68, "BEEF-vdW": -1.01, "r²SCAN+rVV10": -1.18}, {"member": "Zr", "rev-vdW-DF2": 3.82, "RPBE": 3.87, "BEEF-vdW": 3.93, "r²SCAN+rVV10": 4.18}, {"member": "Nb", "rev-vdW-DF2": 3.31, "RPBE": 3.28, "BEEF-vdW": 3.37, "r²SCAN+rVV10": 3.57}, {"member": "Mo", "rev-vdW-DF2": 2.88, "RPBE": 2.85, "BEEF-vdW": 2.93, "r²SCAN+rVV10": 3.14}, {"member": "Ru", "note": "The state at 2.6 Å may be a magnet, as its test with spin gave no usable energy. The state at 5.1 Å may be a magnet, as its test with spin gave no usable energy.", "rev-vdW-DF2": 1.67, "RPBE": 1.61, "BEEF-vdW": 1.68, "r²SCAN+rVV10": 1.77}, {"member": "Rh", "rev-vdW-DF2": 1.12, "RPBE": 1.07, "BEEF-vdW": 1.19, "r²SCAN+rVV10": 1.2}, {"member": "Ag", "note": "At 0.0 Å the guest lies 0.8 Å off the site, beside or over the vacancy, rather than in it.", "rev-vdW-DF2": 2.79, "RPBE": 2.83, "BEEF-vdW": 3.07, "r²SCAN+rVV10": 2.97}, {"member": "In", "note": "At 0.0 Å the guest lies 0.8 Å off the site, beside or over the vacancy, rather than in it. The state at 5.1 Å may be a magnet, as its test with spin gave no usable energy."}, {"member": "Sn", "rev-vdW-DF2": 1.46, "RPBE": 1.59, "BEEF-vdW": 1.69, "r²SCAN+rVV10": 1.49}, {"member": "Sb", "RPBE": 0.06, "BEEF-vdW": -0.2}, {"member": "I", "note": "At 0.0 Å the guest lies 1.1 Å off the site, beside or over the vacancy, rather than in it. The state at 5.1 Å may be a magnet, as its test with spin gave no usable energy.", "rev-vdW-DF2": 2.23, "RPBE": 3.07, "BEEF-vdW": 2.71, "r²SCAN+rVV10": 2.52}, {"member": "Hf", "rev-vdW-DF2": 3.75, "RPBE": 3.82, "BEEF-vdW": 3.87, "r²SCAN+rVV10": 4.08}, {"member": "W", "note": "The state at 5.1 Å may be a magnet, as its test with spin gave no usable energy.", "rev-vdW-DF2": 3.15, "RPBE": 3.13, "BEEF-vdW": 3.24, "r²SCAN+rVV10": 3.44}, {"member": "Ir", "note": "The state at 2.6 Å wasn't fully relaxed, and has a force of 0.10 eV/Å. The state at 5.1 Å may be a magnet, as its test with spin gave no usable energy."}, {"member": "Pt"}]}, {"quantity": "the energy at the outer site over that at the inner, in eV", "methods_and_checks": ["Plane-wave PAW DFT in VASP 6.6.1, with its usual datasets at 450 eV. rev-vdW-DF2 made the structures, from the proposals of the learned potential PET-MAD. RPBE, BEEF-vdW and r²SCAN+rVV10 are single points on those, with all lengths scaled to each one's own lattice. The face is an ideal one, in a small cell with no other defect, and energies are electronic unless they say otherwise. The outer site is that element's outermost, and the inner one the deepest that was calculated on the same sublattice, each with its depth under the face's outermost atoms. B, C, N, O, P, S, the halogens, Ga, As, In and Sb are counted from their hydrides less H2, H from H2, Mn from its free atom, and the rest from their solids. Our check against measurements, mostly quoted ones, had only lone atoms in pure metals, with no halogen and only two on a lattice site. It added the interstitials' zero-point energies. For the deepest H's energy against the enthalpy of solution in the bulk, in 14 cases (H), rev-vdW-DF2 was off by a mean 0.11 eV (24% of their mean size), and by 21% in the changes between them, which met our mark. The first figure is 42% in RPBE, 52% in BEEF-vdW and 23% in r²SCAN+rVV10. For the face's state against the deepest, beside the enthalpy of segregation, in 15 cases (C, S, Si and H), rev-vdW-DF2 was off by a mean 0.29 eV (23% of their mean size), and by 56% in the changes between them, which missed our mark. The first figure is 25% in RPBE, 25% in BEEF-vdW and 30% in r²SCAN+rVV10. Those on a lattice site were off by 0.70 eV (50%) and 0.75 eV (79%), against measurements that we had marked beforehand as weak."], "members": [{"member": "H", "note": "At 0.0 Å the guest lies 1.0 Å off the site, at the side of the vacancy, whose own cost these energies include. At 5.1 Å the guest lies 1.2 Å off the site, at the side of the vacancy, whose own cost these energies include. The state at 0.0 Å wasn't fully relaxed, and has a force of 0.07 eV/Å. The state at 0.0 Å isn't the lowest that was found. A structure with the guest over 2.4 Å from the site lies 0.52 eV lower, in rev-vdW-DF2 on the structures' mesh, and such structures weren't sought for themselves.", "rev-vdW-DF2": -1.6, "RPBE": -1.5, "BEEF-vdW": -1.65, "r²SCAN+rVV10": -1.63}, {"member": "B", "rev-vdW-DF2": 0.06, "RPBE": 0.01, "BEEF-vdW": 0.0, "r²SCAN+rVV10": 0.03}, {"member": "C", "rev-vdW-DF2": -1.24, "RPBE": -1.35, "BEEF-vdW": -1.35, "r²SCAN+rVV10": -1.34}, {"member": "N", "rev-vdW-DF2": -2.34, "RPBE": -2.39, "BEEF-vdW": -2.41, "r²SCAN+rVV10": -2.47}, {"member": "O", "note": "At 5.1 Å the guest lies 1.0 Å off the site, beside or over the vacancy, rather than in it. The state at 0.0 Å isn't the lowest that was found. A structure with the guest over 2.4 Å from the site lies 0.44 eV lower, in rev-vdW-DF2 on the structures' mesh, and such structures weren't sought for themselves.", "rev-vdW-DF2": -2.56, "RPBE": -2.46, "BEEF-vdW": -2.61, "r²SCAN+rVV10": -2.64}, {"member": "F", "note": "At 0.0 Å the guest lies 1.3 Å off the site, beside or over the vacancy, rather than in it. At 5.1 Å the guest lies 0.9 Å off the site, beside or over the vacancy, rather than in it. The state at 0.0 Å isn't the lowest that was found. A structure with the guest over 2.4 Å from the site lies 1.03 eV lower, in rev-vdW-DF2 on the structures' mesh, and such structures weren't sought for themselves. The state at 5.1 Å may be a magnet, as its test with spin gave no usable energy.", "rev-vdW-DF2": -2.16, "RPBE": -2.28, "BEEF-vdW": -2.32, "r²SCAN+rVV10": -2.18}, {"member": "Mg", "note": "At 0.0 Å the guest lies 1.1 Å off the site, beside or over the vacancy, rather than in it. The state at 0.0 Å wasn't fully relaxed, and has a force of 0.09 eV/Å. The state at 2.6 Å may be a magnet, as its test with spin gave no usable energy. The state at 5.1 Å may be a magnet, as its test with spin gave no usable energy.", "rev-vdW-DF2": -1.7, "RPBE": -1.43, "BEEF-vdW": -1.62, "r²SCAN+rVV10": -1.53}, {"member": "Al", "rev-vdW-DF2": -0.09, "RPBE": 0.04, "BEEF-vdW": -0.02, "r²SCAN+rVV10": 0.03}, {"member": "P", "RPBE": -0.56, "BEEF-vdW": -0.55, "r²SCAN+rVV10": -0.53}, {"member": "S", "note": "The state at 5.1 Å wasn't fully relaxed, and has a force of 0.09 eV/Å.", "rev-vdW-DF2": -1.37, "RPBE": -1.54, "BEEF-vdW": -1.54, "r²SCAN+rVV10": -1.49}, {"member": "Cl", "note": "The state at 0.0 Å isn't the lowest that was found. A structure with the guest over 2.4 Å from the site lies 0.35 eV lower, in rev-vdW-DF2 on the structures' mesh, and such structures weren't sought for themselves.", "rev-vdW-DF2": -2.61, "RPBE": -2.9, "BEEF-vdW": -2.91, "r²SCAN+rVV10": -2.77}, {"member": "Ti", "rev-vdW-DF2": -0.48, "RPBE": -0.38, "r²SCAN+rVV10": -0.34}, {"member": "Ni", "rev-vdW-DF2": -0.19, "r²SCAN+rVV10": -0.04}, {"member": "Cu", "rev-vdW-DF2": -0.21, "RPBE": -0.18, "BEEF-vdW": -0.34, "r²SCAN+rVV10": 0.0}, {"member": "Zn", "rev-vdW-DF2": -0.3, "RPBE": -0.27, "r²SCAN+rVV10": -0.04}, {"member": "Ga", "rev-vdW-DF2": -0.17, "RPBE": -0.17, "BEEF-vdW": -0.26, "r²SCAN+rVV10": -0.07}, {"member": "Ge", "note": "The state at 5.1 Å may be a magnet, as its test with spin gave no usable energy.", "rev-vdW-DF2": -0.38, "RPBE": -0.39, "BEEF-vdW": -0.45, "r²SCAN+rVV10": -0.34}, {"member": "As", "rev-vdW-DF2": -0.81, "RPBE": -0.88, "BEEF-vdW": -0.91, "r²SCAN+rVV10": -0.86}, {"member": "Zr", "rev-vdW-DF2": -1.37, "RPBE": -1.32, "BEEF-vdW": -1.42, "r²SCAN+rVV10": -1.43}, {"member": "Nb", "rev-vdW-DF2": -0.62, "RPBE": -0.55, "r²SCAN+rVV10": -0.6}, {"member": "Mo", "rev-vdW-DF2": -0.48, "BEEF-vdW": -0.52, "r²SCAN+rVV10": -0.43}, {"member": "Ru", "note": "The state at 2.6 Å may be a magnet, as its test with spin gave no usable energy. The state at 5.1 Å may be a magnet, as its test with spin gave no usable energy.", "rev-vdW-DF2": -0.51, "RPBE": -0.48, "BEEF-vdW": -0.6, "r²SCAN+rVV10": -0.43}, {"member": "Rh", "RPBE": -0.48, "BEEF-vdW": -0.62, "r²SCAN+rVV10": -0.38}, {"member": "Ag", "note": "At 0.0 Å the guest lies 0.8 Å off the site, beside or over the vacancy, rather than in it.", "rev-vdW-DF2": -1.05, "RPBE": -1.19, "BEEF-vdW": -1.44, "r²SCAN+rVV10": -0.88}, {"member": "In", "note": "At 0.0 Å the guest lies 0.8 Å off the site, beside or over the vacancy, rather than in it. The state at 5.1 Å may be a magnet, as its test with spin gave no usable energy.", "rev-vdW-DF2": -1.16, "RPBE": -1.17, "BEEF-vdW": -1.37, "r²SCAN+rVV10": -1.05}, {"member": "Sn", "rev-vdW-DF2": -1.21, "RPBE": -1.21, "BEEF-vdW": -1.35, "r²SCAN+rVV10": -1.2}, {"member": "Sb", "rev-vdW-DF2": -1.57, "RPBE": -1.59, "BEEF-vdW": -1.67, "r²SCAN+rVV10": -1.65}, {"member": "I", "note": "At 0.0 Å the guest lies 1.1 Å off the site, beside or over the vacancy, rather than in it. The state at 5.1 Å may be a magnet, as its test with spin gave no usable energy.", "rev-vdW-DF2": -3.44, "RPBE": -3.6, "BEEF-vdW": -3.69, "r²SCAN+rVV10": -3.67}, {"member": "Hf", "rev-vdW-DF2": -1.08, "RPBE": -1.03, "BEEF-vdW": -1.11, "r²SCAN+rVV10": -1.01}, {"member": "W", "note": "The state at 5.1 Å may be a magnet, as its test with spin gave no usable energy.", "rev-vdW-DF2": -0.16, "RPBE": -0.07, "r²SCAN+rVV10": -0.04}, {"member": "Ir", "note": "The state at 2.6 Å wasn't fully relaxed, and has a force of 0.10 eV/Å. The state at 5.1 Å may be a magnet, as its test with spin gave no usable energy.", "rev-vdW-DF2": -0.21, "RPBE": -0.22, "BEEF-vdW": -0.34, "r²SCAN+rVV10": -0.1}, {"member": "Pt", "RPBE": -0.29, "r²SCAN+rVV10": -0.12}]}]}